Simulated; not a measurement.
{"formula": "CrCoNiGa", "space_group": "F-43m", "property": "relaxed structure and formation energy", "method": {"name": "r²SCAN", "program": "dft", "known_error": "On magnetic metals in our tests, it missed measured formation enthalpies by 0.08 eV per atom and volumes by 2% on average. Its competing phases and elements may have used any of our builds. Put on one zero, their energies agreed within 0.13 meV per atom in nine of ten, but about one magnetic run in fifty ended in another state."}, "notes": ["A learned potential took the relaxation's first steps, and DFT finished it. No distortion of lower symmetry was looked for, except any that an order of spins or orbitals brings, so the crystal may be unstable against one.", "The hull is built from a list of measured and predicted phases of these elements, in the same method. Most of those were relaxed by a learned potential and then loosely by DFT, which in a few left the potential's cell as it was.", "In our tests the cohesive energies of 22 transition metals missed by 0.4 eV per atom on average, and a compound carries its elements' errors in proportion.", "The states at the Fermi level are averaged over about 0.1 eV.", "Our list of phases has no other structure of this formula, so none was compared.", "r²SCAN puts the magnetic metals Cr, Fe and Co too low in energy beside many of their compounds, so one that has been made can seem unstable, most of all where that element is among its competing phases. In our tests, the formation energies of CoSb, Co₂P, Zr₂Co, HfCo₂, FeGe, FeSi and Cr₃Si lay about 0.1 to 0.2 eV per atom above measured ones, but those of Pt's alloys with Cr or Fe (CrPt₃, FePt, FePt₃ and Fe₃Pt) lay about as far below.", "r²SCAN can give a metal moments that are too large, or that the real one lacks, and can choose the wrong order."], "values": {"formation_energy_eV_per_atom": -0.168, "energy_above_hull_meV_per_atom": 32, "cohesive_energy_eV_per_atom": 4.09, "band_gap_eV": 0.0, "states_at_fermi_level_per_eV_per_atom": 0.47, "unenhanced_sommerfeld_coefficient_mJ_per_K2_per_mol_of_atoms": 1.1, "density_g_per_cm3": 8.44, "volume_Å3_per_atom": 11.78, "magnetic_order": "ferromagnetic", "kind_of_order_is_decided_in_this_method": true, "net_moment_μB_per_formula_unit": 4.03, "dimensions_of_bonding": 3, "is_polar": false, "nearest_neighbours_Å": {"Co–Ga": 2.48, "Cr–Co": 2.48, "Cr–Ni": 2.48}, "neighbours": {"Cr": "4 Ni at 2.48 Å, 4 Co at 2.48 Å and 6 Ga at 2.87 Å", "Co": "4 Cr at 2.48 Å, 4 Ga at 2.48 Å and 6 Ni at 2.87 Å", "Ni": "4 Cr at 2.48 Å, 4 Ga at 2.48 Å and 6 Co at 2.87 Å", "Ga": "4 Co at 2.48 Å, 4 Ni at 2.48 Å and 6 Cr at 2.87 Å"}, "lowest_mixture_of_other_formulas": [{"formula": "NiGa", "space_group": "P6/mmm", "share_of_atoms": 0.5, "formation_energy_eV_per_atom": -0.402, "structure_is_by_analogy": true}, {"formula": "Co", "share_of_atoms": 0.25}, {"formula": "Cr", "share_of_atoms": 0.25}], "energy_above_that_mixture_meV_per_atom": 32}, "structure": {"cell": {"a": 5.733}, "sites": [["Cr", "4a", 0, 0, 0], ["Co", "4c", 0.25, 0.25, 0.25], ["Ni", "4d", 0.75, 0.75, 0.75], ["Ga", "4b", 0.5, 0.5, 0.5]], "relaxed_in": "r²SCAN", "before_relaxation": {"source": "a calculated one from the Open Quantum Materials Database", "space_group": "F-43m", "cell": {"a": 5.72}, "sites": [["Cr", "4a", 0, 0, 0], ["Co", "4c", 0.25, 0.25, 0.25], ["Ni", "4d", 0.75, 0.75, 0.75], ["Ga", "4b", 0.5, 0.5, 0.5]]}}, "notes_on_the_results": {"notes": ["The formation energy is relative to antiferromagnetic bcc Cr, ferromagnetic fcc Co (lower in r²SCAN than its usual form), ferromagnetic fcc Ni and α-Ga.", "The NiGa in the mixture lies 41 meV per atom below a measured form, which is in space group Pm-3m (COD 1523760)."]}, "run_times": {"relaxation_and_ground_state": ["The learned potential PET-OMat, first guess at the structure, which DFT may not use (4 atoms): 13 s on 4 vCPUs (AMD EPYC).", "r²SCAN single point, 13 runs: from 4 s (4 atoms, 9×9×9 k-mesh, light settings) to 39 s (16 atoms, 216 k-points, spin-polarised, light settings) on 4 vCPUs (AMD EPYC), summing to 3.4 min.", "r²SCAN single point, 4 runs (spin-polarised): from 13 s (16 atoms, 216 k-points, light settings) to 28 s (16 atoms, 432 k-points) on 16 vCPUs (AMD EPYC), summing to 76 s.", "r²SCAN relaxation (4 atoms, 9×9×9 k-mesh, spin-polarised, 4 steps): 7 s on 4 vCPUs (AMD EPYC).", "r²SCAN relaxation, 5 runs (spin-polarised): from 10 s (4 atoms, 16×16×16 k-mesh, 2 steps) to 26 s (16 atoms, 200 k-points, 5 steps) on 16 vCPUs (AMD EPYC), summing to 87 s.", "r²SCAN single point with band energies, 2 runs (4 atoms, 16×16×16 k-mesh, spin-polarised): 19 s (bands at 5 k-points) and 23 s (bands at 145 k-points) on 4 vCPUs (AMD EPYC).", "Together these used 61 vCPU-minutes."]}}